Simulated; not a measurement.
{"material": "amorphous Ta₅₁Ba₂₅Si₁₇Zr₇ oxide", "family": "optical oxide films and glasses", "design": {"base": "Ta", "second": "Si", "second_percent": 17, "third": "Ba", "third_percent": 25, "fourth": "Zr", "fourth_percent": 7}, "nominal_atomic_percent": {"Ba": 8.32, "O": 66.72, "Si": 5.66, "Ta": 16.97, "Zr": 2.33}, "method": "One cell of this glass, which learned potentials quenched from the melt and DFT then relaxed. One cell's values scatter about the glass's. Springs kept the hot anions from pairing. So fast a quench leaves more disorder than a real glass has, and the composition may really crystallise or unmix. VASP then calculated the cells in r²SCAN+rVV10 at one k-point, without spin. A learned potential proposes how the ions follow a strain or a field, and directions in which it slides are pinned. That can leave one cell's modulus a fifth too high. The moduli are Voigt's averages, an upper bound. Neighbours are counted within 1.32 times the cation's usual distance to its three nearest anions, and their means are over the cations. The mean bond length averages each kind of bond's median. The formation energy is from the elements' crystals and molecules, with no correction. The electrons' responses are plain r²SCAN's. The spectrum is of independent electrons on a finer mesh, with the empty bands raised by HSE06's shift. Tauc's line is fitted where α is 30,000 to 200,000 per cm, and no gap is given where it ends well below the cells' lowest transitions. The index is at 633 nm, from ε∞ in a finite field, with that spectrum's dispersion.", "check_against_measurements": {"summary": "Against measurements on dense films and bulk glasses of oxides and oxynitrides, this method's mean error, and its root-mean-square error in a change, were: density 1% low and 5% (45 cases); Young's modulus 18% low and 21% (29 cases); index 1% high and 3% (34 cases); dielectric constant κ 3% low and 37% (76 cases); Tauc gap 13% low and 23% (31 cases, and 1 with no value). Over amorphous materials of all sorts, they were 1% high and 2% for 50 bond lengths, and 1% high and 13% for 53 coordination numbers. No formation energy or thermal conductivity was compared.", "properties": {"density": {"bar": "met", "least_change_taken_as_resolved": "12%"}, "Young's modulus": {"bar": "missed, with an error in a change of 21% (23% among films), against a bar of 11% and 64% for predicting no change", "least_change_taken_as_resolved": "26%"}, "refractive index": {"bar": "missed, with an error in a change of 4.1% among films, against a bar of 3.5% and 19% for predicting no change", "least_change_taken_as_resolved": "7%"}, "dielectric constant κ": {"bar": "missed, with an error in a change of 37% (45% among films), against a bar of 15% and 90% for predicting no change", "least_change_taken_as_resolved": "57%"}, "Tauc gap": {"bar": "missed, with an error in a change of 23%, against a bar of 9% and 39% for predicting no change", "least_change_taken_as_resolved": "26%"}, "mean bond length": {"bar": "missed, with an error in a change of 2.7% among films, against a bar of 2% and 22% for predicting no change", "least_change_taken_as_resolved": "4%"}, "mean coordination number": {"bar": "missed, with an error in a change of 13% (15% among films), against a bar of 10% and 69% for predicting no change", "least_change_taken_as_resolved": "17%"}}}, "atoms_in_the_cell": {"Ba": 8, "O": 64, "Si": 6, "Ta": 16, "Zr": 2}, "density_g_per_cm3": 6.1, "youngs_modulus_gpa": 69.997, "mean_coordination": 5.781, "mean_bond_length_angstrom": 2.202, "formation_energy_ev_per_atom": -3.18, "static_dielectric_constant": 12.662, "refractive_index": 1.892, "tauc_gap_ev": 5.216, "bulk_modulus_gpa": 56.372, "shear_modulus_gpa": 27.066, "electronic_dielectric_constant": 3.473, "hse06_gap_between_levels_at_gamma_ev": 4.792, "failures": [], "structure_from_the_learned_potential": {"cubic_cell_side_angstrom": 11.362, "positions_angstrom": {"Ba": [[8.902, 2.654, 1.726], [3.118, 6.184, 9.41], [8.074, 9.752, 0.174], [5.355, 1.731, 10.28], [2.099, 10.716, 0.032], [2.088, 10.346, 4.791], [10.662, 6.803, 10.607], [7.949, 8.171, 7.812]], "O": [[9.682, 0.412, 9.221], [5.476, 7.14, 3.939], [7.958, 2.698, 4.458], [1.732, 4.722, 7.435], [7.858, 2.307, 8.927], [2.977, 1.385, 5.97], [10.377, 1.898, 4.076], [8.237, 9.048, 3.904], [6.515, 0.77, 6.922], [1.932, 1.245, 3.483], [5.759, 2.699, 1.949], [2.499, 2.457, 8.365], [3.306, 4.296, 5.161], [11.254, 10.575, 6.255], [0.94, 3.038, 5.476], [9.321, 1.881, 6.651], [9.813, 8.219, 5.94], [10.575, 7.181, 3.436], [5.568, 4.226, 9.326], [2.29, 4.869, 0.243], [4.28, 0.507, 1.233], [3.714, 8.114, 5.944], [11.198, 2.784, 8.735], [9.696, 4.708, 4.395], [4.247, 10.931, 9.814], [0.969, 6.953, 1.43], [0.959, 0.318, 8.867], [4.256, 4.993, 2.281], [7.274, 4.912, 2.95], [8.224, 6.385, 5.476], [5.388, 8.609, 10.736], [7.099, 10.912, 9.413], [3.738, 7.375, 1.142], [0.688, 6.676, 8.61], [5.788, 6.118, 0.308], [6.768, 6.071, 8.335], [1.734, 9.463, 2.312], [5.867, 4.924, 5.31], [0.58, 6.476, 5.844], [8.652, 0.163, 4.735], [4.792, 2.876, 6.993], [5.092, 8.898, 8.161], [6.319, 8.319, 1.763], [10.9, 9.805, 3.747], [8.95, 10.493, 7.144], [6.238, 8.937, 5.776], [10.568, 9.083, 0.858], [8.011, 7.133, 10.51], [10.767, 4.321, 0.242], [2.94, 8.676, 9.812], [8.854, 4.754, 9.573], [1.484, 4.14, 2.547], [7.672, 4.065, 6.818], [1.462, 2.147, 10.729], [7.131, 4.066, 0.195], [2.589, 6.592, 3.716], [0.078, 2.182, 1.747], [4.395, 5.741, 7.167], [4.334, 10.64, 6.276], [10.562, 9.116, 9.034], [5.29, 1.445, 4.283], [7.191, 0.473, 1.522], [10.338, 5.143, 7.154], [5.478, 10.338, 3.382]], "Si": [[9.088, 1.69, 5.054], [0.505, 5.768, 7.331], [5.281, 7.656, 0.699], [4.815, 9.112, 6.565], [4.366, 9.362, 9.602], [1.175, 1.948, 9.108]], "Ta": [[7.23, 5.49, 10.12], [0.943, 3.524, 0.646], [2.579, 6.016, 1.966], [6.413, 8.752, 3.773], [10.777, 10.672, 8.181], [2.534, 3.239, 6.461], [0.779, 2.567, 3.604], [9.689, 9.943, 5.155], [7.728, 4.633, 4.902], [5.974, 4.524, 1.703], [4.879, 1.14, 6.032], [0.164, 8.534, 2.305], [10.187, 6.435, 5.07], [5.597, 0.722, 2.434], [7.966, 0.574, 8.191], [5.809, 4.553, 7.448]], "Zr": [[9.441, 3.474, 8.077], [4.1, 6.204, 5.098]]}}, "structure_relaxed_by_dft": {"cubic_cell_side_angstrom": 11.348, "positions_angstrom": {"Ba": [[8.889, 2.652, 1.73], [3.113, 6.179, 9.408], [8.062, 9.734, 0.182], [5.345, 1.731, 10.259], [2.099, 10.72, 0.043], [2.104, 10.324, 4.787], [10.619, 6.798, 10.615], [7.947, 8.175, 7.824]], "O": [[9.683, 0.413, 9.206], [5.46, 7.128, 3.935], [7.949, 2.69, 4.454], [1.724, 4.712, 7.423], [7.851, 2.315, 8.916], [2.98, 1.38, 5.964], [10.374, 1.899, 4.08], [8.247, 9.024, 3.902], [6.532, 0.777, 6.906], [1.951, 1.238, 3.485], [5.739, 2.688, 1.927], [2.507, 2.458, 8.359], [3.307, 4.272, 5.133], [11.253, 10.559, 6.244], [0.937, 3.017, 5.486], [9.319, 1.875, 6.649], [9.809, 8.208, 5.948], [10.577, 7.177, 3.437], [5.561, 4.243, 9.328], [2.278, 4.865, 0.244], [4.267, 0.491, 1.227], [3.71, 8.101, 5.938], [11.185, 2.791, 8.731], [9.687, 4.7, 4.371], [4.241, 10.928, 9.782], [0.95, 6.942, 1.422], [0.968, 0.321, 8.856], [4.241, 4.987, 2.276], [7.253, 4.902, 2.946], [8.219, 6.383, 5.461], [5.367, 8.608, 10.727], [7.09, 10.892, 9.404], [3.721, 7.376, 1.156], [0.68, 6.647, 8.634], [5.763, 6.112, 0.294], [6.763, 6.069, 8.298], [1.757, 9.44, 2.308], [5.862, 4.932, 5.327], [0.6, 6.505, 5.859], [8.637, 0.16, 4.722], [4.798, 2.872, 6.997], [5.09, 8.872, 8.16], [6.313, 8.308, 1.76], [10.909, 9.807, 3.744], [8.949, 10.485, 7.125], [6.242, 8.916, 5.777], [10.564, 9.112, 0.854], [7.971, 7.143, 10.5], [10.727, 4.306, 0.231], [2.919, 8.676, 9.799], [8.849, 4.778, 9.545], [1.467, 4.15, 2.543], [7.675, 4.056, 6.804], [1.47, 2.136, 10.719], [7.147, 4.073, 0.191], [2.568, 6.581, 3.721], [0.085, 2.175, 1.748], [4.356, 5.718, 7.16], [4.337, 10.624, 6.284], [10.541, 9.086, 9.015], [5.285, 1.445, 4.271], [7.189, 0.471, 1.524], [10.324, 5.15, 7.12], [5.47, 10.316, 3.39]], "Si": [[9.083, 1.681, 5.05], [0.505, 5.769, 7.33], [5.262, 7.652, 0.7], [4.817, 9.093, 6.563], [4.353, 9.354, 9.587], [1.176, 1.949, 9.097]], "Ta": [[7.205, 5.487, 10.098], [0.927, 3.519, 0.639], [2.562, 6.005, 1.965], [6.413, 8.732, 3.768], [10.784, 10.645, 8.161], [2.542, 3.231, 6.46], [0.793, 2.565, 3.608], [9.674, 9.923, 5.141], [7.726, 4.626, 4.884], [5.957, 4.52, 1.686], [4.884, 1.132, 6.028], [0.168, 8.538, 2.302], [10.186, 6.43, 5.077], [5.586, 0.719, 2.43], [7.971, 0.572, 8.188], [5.804, 4.557, 7.424]], "Zr": [[9.421, 3.482, 8.066], [4.082, 6.188, 5.086]]}}, "run_times": ["melt and quench on the learned potential PET-MAD-S 1.6 (with VASP's single points, to correct its pressure), 6 runs (96 to 103 atoms): 7,665 to 8,490 s each on 4 vCPUs (AMD EPYC).", "r²SCAN+rVV10 relaxation in VASP, 6 runs (96 to 103 atoms): 441 to 2,565 s each on 16 vCPUs (AMD EPYC).", "r²SCAN response to a field in VASP, 4 runs (96 to 103 atoms): 2,294 to 2,976 s each on 16 vCPUs (AMD EPYC).", "r²SCAN+rVV10 force constants in VASP, 4 runs (96 to 103 atoms): 744 to 1,213 s each on 16 vCPUs (AMD EPYC).", "r²SCAN+rVV10 elastic constants in VASP, 6 runs (96 to 103 atoms): 1,038 to 4,842 s each on 16 vCPUs (AMD EPYC, Intel Xeon).", "HSE06 levels in VASP, 4 runs (96 to 103 atoms): 330 to 444 s each on 16 vCPUs (AMD EPYC).", "r²SCAN optical spectrum in VASP, 4 runs (96 to 103 atoms): 500 to 1,255 s each on 16 vCPUs (AMD EPYC)."]}